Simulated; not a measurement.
{"formula": "Ir2Cu2Zn3", "space_group": "P-1", "property": "electric field gradients and quadrupole couplings", "method": {"name": "r²SCAN", "program": "dft", "known_error": "These runs use's own PAW data, which differ from the ground state's."}, "notes": ["The gradients are for atoms at rest. Vzz is the tensor's principal value of largest size. A coupling is the size of eQVzz/h, for the isotope's tabulated quadrupole moment Q (Stone, IAEA, INDC(NDS)-0833, 2021). A site's number counts its element's sites in the structure's order.", "Spin–orbit coupling is left out, which can move the gradients at and beside Ir. In our tests it moved some heavy elements' by next to nothing, and Bi's in Bi₂Se₃ by over half."], "caution": "Some of these results are doubtful; see the notes after them.", "structure": {"cell": {"a": 4.479, "b": 4.636, "c": 4.663, "alpha": 98.44, "beta": 99.16, "gamma": 100.34}, "sites": [["Ir", "2i", 0.416, 0.8662, 0.7152], ["Cu", "2i", 0.2807, 0.5702, 0.1435], ["Zn", "1a", 0, 0, 0], ["Zn", "2i", 0.1602, 0.3054, 0.5782]], "relaxed_in": "r²SCAN", "starting_structure": "a calculated one from the Alexandria database"}, "values": {"sites": {"Ir": {"Vzz_1e21_V_per_m2": -5.48, "asymmetry": 0.52, "Vzz_axis": "at 68° to its shortest bond (to Zn)", "isotope": "191Ir", "quadrupole_coupling_size_MHz": 108, "highest_NQR_line_MHz": 56.4}, "Cu": {"Vzz_1e21_V_per_m2": 1.49, "asymmetry": 0.5, "isotope": "63Cu", "quadrupole_coupling_size_MHz": 7.92, "highest_NQR_line_MHz": 4.12}, "Zn1": {"Vzz_1e21_V_per_m2": -7.73, "asymmetry": 0.45, "isotope": "67Zn", "quadrupole_coupling_size_MHz": 22.8, "highest_NQR_line_MHz": 6.6}, "Zn2": {"Vzz_1e21_V_per_m2": 4.33, "asymmetry": 0.19, "isotope": "67Zn", "quadrupole_coupling_size_MHz": 12.8, "highest_NQR_line_MHz": 3.8}}}, "ground_state": {"method": "r²SCAN", "program": "dft", "energy_above_hull_meV_per_atom": 89, "magnetic_order": "none"}, "notes_on_the_results": {"notes": ["By Löwdin's projections in the DFT code, Ir's d orbitals hold 8.42 electrons, and dxy + dx²−y² − (dxz + dyz)/2 − dz² is +0.15, with z along the axis of Vzz. These counts move charge from anions to cations, so they compare only between sites with like neighbours, and to about 0.03 electron. A positive imbalance makes Vzz more positive, but uneven p orbitals, which aren't counted, often outweigh it.", "The gradient at Ir is less sure than the known error says.", "At Cu, Zn1 and Zn2, a coarser mesh of k-points may change the gradient by up to a quarter, or by 0.04 × 10²¹ V/m² where it is small."]}, "run_times": {"this_property": ["r²SCAN single point with electric field gradients (7 atoms, 5,040 k-points): 71 s on 16 vCPUs (Intel Xeon).", "r²SCAN single point with electric field gradients on a coarser k-mesh as a check (7 atoms, 2,380 k-points): 45 s on 16 vCPUs (Intel Xeon).", "r²SCAN single point (7 atoms, 1,056 k-points): 33 s on 16 vCPUs (AMD EPYC).", "Together these used 40 vCPU-minutes."]}}